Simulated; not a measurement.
{"formula": "Mg3InGaO6", "space_group": "R3m", "property": "relaxed structure and formation energy", "method": {"name": "r²SCAN", "program": "dft", "known_error": "On oxides and halides in our tests, it missed measured formation enthalpies by 0.07 eV per atom and volumes by 1% on average. Its competing phases and elements may have used any of our builds. Put on one zero, their energies agreed within 0.13 meV per atom in nine of ten, but about one magnetic run in fifty ended in another state."}, "notes": ["A learned potential took the relaxation's first steps, and DFT finished it. No distortion of lower symmetry was looked for, except any that an order of spins or orbitals brings, so the crystal may be unstable against one.", "The hull is built from a list of measured and predicted phases of these elements, in the same method. Most of those were relaxed by a learned potential and then loosely by DFT, which in a few left the potential's cell as it was.", "A label such as Mg1 counts that element's sites, in the structure's order.", "The formation energy is relative to hcp Mg, tetragonal In, α-Ga and O₂ molecules.", "Our list of phases has no other structure of this formula, so none was compared.", "The gap in r²SCAN is typically 20 to 30% too narrow, by our tests."], "values": {"formation_energy_eV_per_atom": -2.481, "energy_above_hull_meV_per_atom": 52, "cohesive_energy_eV_per_atom": 4.97, "band_gap_eV": 2.84, "gap_is_direct": false, "least_direct_gap_eV": 2.93, "density_g_per_cm3": 4.55, "volume_Å3_per_atom": 11.74, "magnetic_order": "none", "dimensions_of_bonding": 3, "is_polar": true, "nearest_neighbours_Å": {"Ga–O": 1.92, "Mg–O": 1.95, "In–O": 2.19}, "neighbours": {"Mg1 and Mg2": "5 O (4 at 1.95 to 1.99 and 1 at 2.42 to 2.48 Å) [distorted MgO₅ trigonal bipyramid]", "Mg3": "4 O (1 at 1.97 and 3 at 2.00 Å) [MgO₄ tetrahedron]", "In": "6 O (3 at 2.19 and 3 at 2.21 Å) [InO₆ octahedron, angles 82 to 98°]", "Ga": "5 O (4 at 1.92 and 1 at 1.94 Å) [GaO₅ trigonal bipyramid]", "O1": "3 Ga at 1.92 Å and 2 Mg at 2.42 and 2.48 Å", "O2": "4 Mg (1 at 1.97 and 3 at 2.00 Å)", "O3 and O4": "1 Ga at 1.92 to 1.94 Å and 3 Mg at 1.98 to 1.99 Å", "O5 and O6": "1 Mg at 1.95 to 1.97 Å and 3 In at 2.19 to 2.21 Å"}, "shortest_distances_of_other_pairs_Å": {"Mg–Ga": 3.1, "Mg–Mg": 3.19, "In–In": 3.32, "Ga–Ga": 3.32, "Mg–In": 3.59}, "lowest_mixture_of_other_formulas": [{"formula": "MgO", "space_group": "Fm-3m", "share_of_atoms": 0.455, "formation_energy_eV_per_atom": -2.973, "structure_is_from": "the Materials Project"}, {"formula": "MgGa2O4", "space_group": "P4_122", "share_of_atoms": 0.318, "formation_energy_eV_per_atom": -2.393, "structure_is_from": "OQMD"}, {"formula": "In2O3", "space_group": "Ia-3", "share_of_atoms": 0.227, "formation_energy_eV_per_atom": -1.851, "structure_is_from": "the Materials Project"}], "energy_above_that_mixture_meV_per_atom": 52}, "structure": {"cell": {"a": 3.319, "c": 40.596}, "sites": [["Mg", "3a", 0, 0, 0], ["Mg", "3a", 0, 0, 0.1208], ["Mg", "3a", 0, 0, 0.5169], ["In", "3a", 0, 0, 0.2584], ["Ga", "3a", 0, 0, 0.3941], ["O", "3a", 0, 0, 0.0612], ["O", "3a", 0, 0, 0.1692], ["O", "3a", 0, 0, 0.3467], ["O", "3a", 0, 0, 0.4418], ["O", "3a", 0, 0, 0.5654], ["O", "3a", 0, 0, 0.9519]], "relaxed_in": "r²SCAN", "before_relaxation": {"source": "a calculated one, made by putting other elements into a structure from the Materials Project or the Crystallography Open Database and relaxing it with the learned potential PET-OMat", "space_group": "R3m", "cell": {"a": 3.363, "c": 41.112}, "sites": [["Mg", "3a", 0, 0, 0], ["Mg", "3a", 0, 0, 0.1209], ["Mg", "3a", 0, 0, 0.517], ["In", "3a", 0, 0, 0.2584], ["Ga", "3a", 0, 0, 0.3941], ["O", "3a", 0, 0, 0.0613], ["O", "3a", 0, 0, 0.1692], ["O", "3a", 0, 0, 0.3466], ["O", "3a", 0, 0, 0.4419], ["O", "3a", 0, 0, 0.5654], ["O", "3a", 0, 0, 0.952]]}}, "notes_on_the_results": {"notes": ["Through its 5 O, Mg1 shares edges with 3 Ga, and corners with 7 Mg (Mg–O–Mg 113 to 180°) and 3 In. Through its 5 O, Mg2 shares edges with 3 Ga, and corners with 10 Mg (Mg–O–Mg 107 to 180°). Through its 4 O, Mg3 shares corners with 9 Mg (Mg–O–Mg 107 to 112°) and 3 In. Through its 6 O, In shares edges with 6 In, and corners with 6 Mg. Through its 5 O, Ga shares edges with 6 Mg, and corners with 6 Ga (Ga–O–Ga 120°).", "No moments survive from a start with parallel spins.", "The band gap is indirect, from the zone-boundary point k = (0, 0.5, 1) to Γ. The least direct gap lies at Γ. Here k is in the reciprocal axes of the conventional cell."]}, "run_times": {"relaxation_and_ground_state": ["r²SCAN single point, 2 runs (11 atoms): 15 s (361 k-points) and 23 s (100 k-points, spin-polarised) on 4 vCPUs (Intel Xeon).", "r²SCAN relaxation (11 atoms, 100 k-points, 5 steps): 21 s on 4 vCPUs (Intel Xeon).", "r²SCAN single point with band energies, 2 runs (11 atoms, 100 k-points): 5 s (bands at 16 k-points) and 28 s (bands at 56 k-points) on 4 vCPUs.", "Together these used 6.1 vCPU-minutes."]}}